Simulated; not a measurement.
{"formula": "Na2SO3", "space_group": "P-3", "property": "relaxed structure and ground state", "method": {"name": "revPBE", "program": "dft", "in_general": "The crystal is relaxed with density functional theory in a plane-wave PAW code, using revPBE, a GGA functional, with spin. DFT starts from a learned potential's guess (PET-MAD or PET-OMat) where that lies near the starting structure, and from the starting structure too where the guess goes far. A few collinear magnetic orders are tried wherever a moment survives, and the relaxation keeps the starting symmetry unless such an order lowers it. All this is at 0 K, for perfectly ordered crystals, without zero-point energy, spin–orbit coupling, a Hubbard U or long-range dispersion forces."}, "structure": {"cell": {"a": 5.619, "c": 6.433}, "sites": [["Na", "1a", 0, 0, 0], ["Na", "1b", 0, 0, 0.5], ["Na", "2d", "1/3", "2/3", 0.1673], ["S", "2d", "1/3", "2/3", 0.6723], ["O", "6g", 0.1208, 0.3854, 0.7688]], "relaxed_in": "revPBE", "starting_structure": "a calculated one from the Materials Project", "before_relaxation": {"space_group": "P-3", "cell": {"a": 5.523, "c": 6.199}, "sites": [["Na", "1a", 0, 0, 0], ["Na", "1b", 0, 0, 0.5], ["Na", "2d", "1/3", "2/3", 0.1659], ["S", "2d", "1/3", "2/3", 0.6649], ["O", "6g", 0.1208, 0.3823, 0.7652]]}}, "values": {"volume_Å3_per_atom": 14.66, "density_g_per_cm3": 2.38, "formation_energy_eV_per_atom": -1.542, "band_gap_eV": 4.9, "least_direct_gap_eV": 5.09, "magnetic_order": "none"}, "notes_on_the_results": {"notes": ["Relaxed Na₂SO₃: space group P-3, 12 atoms in the primitive cell, 14.66 Å³ per atom, 2.38 g/cm³", "Neighbours: Na1 has 6 O at 2.43 Å [NaO₆ octahedron, angles 86 to 94°]. Na2 has 6 O at 2.58 Å [NaO₆ octahedron, angles 80 to 100°]. Na3 has 9 O (3 at 2.45, 3 at 2.93 and 3 at 3.25 Å) and 2 S at 3.18 and 3.25 Å [3 more S at 3.40 Å]. S has 3 O at 1.56 Å and 2 Na at 3.18 and 3.25 Å. O has 1 S at 1.56 Å and 4 Na (3 at 2.43 to 2.58 and 1 at 2.93 Å). The shortest Na–Na distance is 3.22 Å.", "Formation energy: −1.542 eV per atom, from bcc Na (space group Im-3m), orthorhombic S₈ (space group Fddd) and O₂ molecules.", "Magnetism: no moments survive from a start with parallel spins.", "Band gap (revPBE): 4.90 eV, indirect, from A to a point near k = (0.33, 0.33, 0.12). The least direct gap is 5.09 eV, at A. Here k is in the reciprocal axes of the conventional cell."]}, "run_times": {"this_calculation": ["revPBE single point, 2 runs (12 atoms): 5 s (72 k-points, spin-polarised) and 11 s (294 k-points) on 4 vCPUs.", "revPBE relaxation, 2 runs (12 atoms): 4 s (4×4×4 k-mesh, 2 steps) and 6 s (72 k-points, 8 steps) on 4 vCPUs (AMD EPYC).", "revPBE single point with band energies, 3 runs (12 atoms, 4×4×4 k-mesh): from 6 s (bands at 15 k-points) to 15 s (bands at 89 k-points) on 4 vCPUs (Intel Xeon), summing to 28 s.", "Together these used 3.6 vCPU-minutes."]}}